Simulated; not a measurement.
{"formula": "Rb2PaI6", "space_group": "Fm-3m", "property": "band gap", "method": {"name": "HSE06, without phonons or spin–orbit coupling", "program": "dft", "known_error": "We have no test on such magnets, and in our tests on four magnetic dioxides of actinides HSE06 missed the measured gap by 0.3 eV on average."}, "notes": ["Whether the gap is direct is judged in the zone of the magnetic cell, which is twice as large as the crystal's primitive cell and folds its bands.", "Spin–orbit coupling, which is left out, splits a partly filled f shell, and may change this gap markedly.", "The remaining notes are on the crystal's structure and ground state.", "Few compounds of Pa have been made, so a missing competing phase is likelier than usual.", "A partly filled 5f shell has several states in r²SCAN, and a calculation can end in one that is up to 0.1 eV per atom above the lowest, with another gap and another ranking of the magnetic orders.", "r²SCAN puts the filled 5f levels of protactinium too high and the empty ones too low, so the real gap may be much wider than r²SCAN's, as it was by 1.5 to 2 eV in our tests of three dioxides.", "r²SCAN+rVV10 can choose the wrong magnetic order, or give one to a crystal that really has none."], "caution": "The crystal's structure or ground state is in some doubt; see the notes after the results.", "structure": {"cell": {"a": 11.785}, "sites": [["Rb", "8c", 0.25, 0.25, 0.25], ["Pa", "4a", 0, 0, 0], ["I", "24e", 0.2558, 0, 0]], "relaxed_in": "r²SCAN+rVV10", "starting_structure": "a calculated one from the Alexandria database"}, "values": {"band_gap_eV": 3.21, "gap_type": "direct", "least_direct_gap_eV": 3.21, "band_gap_with_spin_orbit_eV": null}, "ground_state": {"method": "r²SCAN+rVV10", "program": "dft", "energy_above_hull_meV_per_atom": 24, "band_gap_eV": 1.14, "band_gap_with_spin_orbit_eV": 0.93, "magnetic_order": "antiferromagnetic"}, "notes_on_the_results": {"notes": ["HSE06 with spin–orbit coupling isn't set up here for magnets. The change that the coupling makes in r²SCAN+rVV10 would leave a gap of 3.00 eV, but what it does to this partly filled shell there needn't hold in HSE06.", "The remaining notes are on the crystal's structure and ground state.", "The crystal lies 24 meV per atom above another structure of this formula, one built by analogy with a form of K₂PaI₆, in space group P2_1/c.", "The ground state's moments on protactinium are the spins alone, without the orbital moments that spin–orbit coupling brings. The real moments on protactinium, and their order, may be quite different, or they may vanish.", "The spins lie 8.3 Å or more apart and hardly couple, so they would be paramagnetic at all but the lowest temperatures.", "The ground state's band edges weren't searched for again with spin–orbit coupling, so its gap with that may be too wide."]}, "run_times": {"this_property": ["HSE06 single point with band energies, 2 runs (18 atoms, 8 k-points, bands at 3 k-points, spin-polarised): 4.0 to 6.2 min each on 32 vCPUs (Intel Xeon).", "PBEsol+U single point, 2 runs (18 atoms, 4 k-points, spin-polarised): 9 to 24 s each on 4 vCPUs.", "PBEsol+U search for the lowest filling of the orbitals (18 atoms, 4 k-points, spin-polarised, light settings): 16 s on 4 vCPUs (Intel Xeon).", "Together these used 5.5 vCPU-hours."]}}